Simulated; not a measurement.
{"formula": "PtCr2O8", "space_group": "C2/m", "property": "Seebeck coefficient against doping and temperature", "of": {"carriers": "electrons"}, "method": {"name": "Boltzmann equation at a constant relaxation time, on r²SCAN's bands with spin–orbit coupling and without rVV10", "program": "The DFT code and BoltzTraP2 26.3.1", "known_error": "In our only tests with gaps over 1 eV in r²SCAN, on three oxides and TiCoSb, whose gaps reach 2.2 eV, it fell short of all 14 measured coefficients, typically by a third."}, "notes": ["BoltzTraP2 interpolated the bands from 359 k-points that symmetry leaves distinct, and misses further points near the edges by about 1 meV.", "Each mass is that of one parabolic band with as many electrons and the same conductivity or Seebeck coefficient. Those are of the electrons alone, and count the undoped crystal's own among them.", "The values without an axis are for grains of all orientations side by side. In so low a symmetry the axes are the conductivity's principal ones, which are found anew at each doping and temperature.", "While one sign of carrier conducts, the coefficient depends on how the relaxation time changes with energy, and not on its length. The second set of values has scattering in proportion to the density of states, which in doped crystals missed measurements by more, nearly always falling short, and sometimes had the wrong sign.", "The highest power factor is sought among the dopings of 10¹⁷ to 10²¹ per cm³ that give the coefficient the carriers' own sign, and leave the Fermi level within 0.5 eV of the gap.", "Doping only moves the Fermi level in the static crystal's bands, which is crude at 10²¹ per cm³. Phonon drag and polarons are left out, and whether the crystal can be so doped or so heated isn't calculated."], "caution": "Some of these results are doubtful; see the notes after them.", "structure": {"cell": {"a": 8.384, "b": 5.516, "c": 5.968, "beta": 88.48}, "sites": [["Pt", "2a", 0, 0, 0], ["Cr", "4i", 0.3583, 0, 0.2491], ["O", "4i", 0.2307, 0, 0.04], ["O", "4i", 0.2732, 0, 0.4844], ["O", "8j", 0.0238, 0.251, 0.7658]], "relaxed_in": "r²SCAN+rVV10", "starting_structure": "a calculated one, made by putting other elements into a structure from the Materials Project or the Crystallography Open Database and relaxing it with the learned potential PET-OMat"}, "values": {"net_doping_per_cm3": [1e+18, 1e+19, 1e+20, 1e+21], "seebeck_coefficient_microvolt_per_K": {"300 K": [-602, -405, -216, -78], "600 K": [-698, -502, -306, -129], "900 K": [-361, -528, -351, -160]}, "seebeck_coefficient_with_scattering_by_density_of_states_microvolt_per_K": {"300 K": [-537, -340, -156, -38], "600 K": [-635, -438, -245, -87], "900 K": [-463, -484, -298, -118]}, "seebeck_coefficient_by_axis_microvolt_per_K": {"best conducting": {"300 K": [-609, -412, -224, -90], "600 K": [-712, -515, -320, -141], "900 K": [-274, -532, -362, -169]}, "second": {"300 K": [-597, -400, -211, -68], "600 K": [-688, -490, -295, -117], "900 K": [-658, -535, -340, -152]}, "third": {"300 K": [-584, -387, -196, -35], "600 K": [-654, -459, -262, -74], "900 K": [-40, -453, -301, -109]}}, "conductivity_over_relaxation_time_1e18_per_ohm_m_s": {"300 K": [0.022, 0.22, 2.2, 18], "600 K": [0.019, 0.19, 1.8, 16], "900 K": [0.043, 0.16, 1.6, 14]}, "conductivity_over_relaxation_time_by_axis_1e18_per_ohm_m_s": {"best conducting": {"300 K": [0.033, 0.33, 3.3, 31], "600 K": [0.031, 0.31, 3.1, 29], "900 K": [0.083, 0.29, 2.7, 26]}, "second": {"300 K": [0.026, 0.26, 2.6, 19], "600 K": [0.021, 0.21, 2.0, 17], "900 K": [0.036, 0.17, 1.6, 14]}, "third": {"300 K": [0.0065, 0.064, 0.61, 3.5], "600 K": [0.0043, 0.043, 0.41, 2.6], "900 K": [0.011, 0.03, 0.28, 2.0]}}, "undoped_seebeck_coefficient_microvolt_per_K": {"600 K": -286, "900 K": -207}, "undoped_seebeck_coefficient_with_scattering_by_density_of_states_microvolt_per_K": {"600 K": -595, "900 K": -377}, "undoped_seebeck_coefficient_by_axis_microvolt_per_K": {"best conducting": {"600 K": -108, "900 K": -94}, "second": {"600 K": -956, "900 K": -673}, "third": {"600 K": 165, "900 K": 143}}, "undoped_conductivity_over_relaxation_time_1e18_per_ohm_m_s": {"600 K": 0.00097, "900 K": 0.038}, "undoped_conductivity_over_relaxation_time_by_axis_1e18_per_ohm_m_s": {"best conducting": {"600 K": 0.0019, "900 K": 0.076}, "second": {"600 K": 0.00072, "900 K": 0.027}, "third": {"600 K": 0.00034, "900 K": 0.011}}, "undoped_carriers_of_each_sign_per_cm3": {"600 K": 3.4e+16, "900 K": 1.6e+18}, "fermi_level_above_the_conduction_band_bottom_eV": {"300 K": [-0.12, -0.06, 0.01, 0.13], "600 K": [-0.29, -0.17, -0.05, 0.11], "900 K": [-0.44, -0.32, -0.14, 0.07]}, "conductivity_mass_in_electron_masses": {"300 K": [1.3, 1.3, 1.3, 1.6], "600 K": [1.5, 1.5, 1.5, 1.8], "900 K": [1.8, 1.8, 1.8, 2.0]}, "seebeck_mass_in_electron_masses": {"300 K": [2.3, 2.3, 2.4, 2.7], "600 K": [2.5, 2.5, 2.5, 2.5], "900 K": [2.4, 2.4, 2.4, 2.2]}, "highest_power_factor_over_relaxation_time_1e10_W_per_m_K2_s": {"300 K": 12, "600 K": 28, "900 K": 36}, "doping_at_that_power_factor_per_cm3": {"300 K": 4e+20, "600 K": 7e+20, "900 K": 8e+20}, "seebeck_coefficient_at_that_power_factor_microvolt_per_K": {"300 K": -123, "600 K": -159, "900 K": -179}, "gap_of_these_bands_eV": 1.0}, "ground_state": {"method": "r²SCAN+rVV10", "program": "dft", "energy_above_hull_meV_per_atom": 27, "magnetic_order": "none"}, "notes_on_the_results": {"notes": ["The undoped crystal's own electrons and holes change the coefficient by 10 μV/K or more up to 10¹⁹ per cm³ at 900 K, and the second set's often at heavier doping and lower temperature too. Those values hang on the gap, and on giving electrons and holes the same relaxation time. r²SCAN usually makes a gap too narrow. HSE06 gives these bands a gap of 2.12 eV.", "The bands have a gap of 1.00 eV, against a gap of 0.99 eV without spin–orbit coupling.", "Within 0.3 eV of their bottom, the conduction bands have minima at a point near k = (0.43, 0, 0.17) (2 valleys). Here k is in the reciprocal axes of the conventional cell. Valleys with a barrier of under 15 meV between them count as one.", "The undoped values hang on the gap, and the coefficient above all on the assumption that electrons and holes have the same relaxation time. At 600 K they hold only for a perfect crystal, since a real one's defects can outnumber so few carriers. At 300 K the gap is too wide for the sums to give them.", "The remaining notes are on the crystal's structure and ground state.", "In our tests on compounds of Rh, Ir, Pd, Pt or Au with oxygen or a halogen, so narrow a gap in r²SCAN+rVV10 was typically 45 to 65% narrower than HSE06's, which may itself be too wide."]}, "run_times": {"this_property": ["r²SCAN single point, 2 runs (11 atoms): 7 s (64 k-points) and 12 s (300 k-points) on 4 vCPUs (AMD EPYC).", "r²SCAN single point with band energies, 2 runs (11 atoms, 64 k-points): 6 s (bands at 27 k-points) and 9 s (bands at 115 k-points) on 4 vCPUs (AMD EPYC).", "r²SCAN+SOC single point with band energies, 3 runs (11 atoms, 64 k-points): from 6 s (bands at 9 k-points) to 31 s (bands at 304 k-points) on 16 vCPUs (AMD EPYC), summing to 48 s.", "BoltzTraP2, band interpolation and Boltzmann transport (11 atoms, 8 bands, 359 irreducible k-points): 7 s on 4 vCPUs (AMD EPYC).", "BoltzTraP2, band interpolation and search for valleys (11 atoms, 8 bands, 359 irreducible k-points): 3 s on 4 vCPUs (AMD EPYC).", "Together these used 16 vCPU-minutes."]}}